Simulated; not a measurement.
{"formula": "NaBS2O8", "space_group": "P2/c", "property": "Seebeck coefficient against doping and temperature", "of": {"carriers": "holes"}, "method": {"name": "Boltzmann equation at a constant relaxation time, on r²SCAN's bands with spin–orbit coupling", "program": "The DFT code and BoltzTraP2 26.3.1", "known_error": "In our only tests with gaps over 1 eV in r²SCAN, on three oxides and TiCoSb, whose gaps reach 2.2 eV, it fell short of all 14 measured coefficients, typically by a third."}, "notes": ["BoltzTraP2 interpolated the bands from 89 k-points that symmetry leaves distinct, and misses further points near the edges by about 1 meV.", "Each mass is that of one parabolic band with as many holes and the same conductivity or Seebeck coefficient.", "The values without an axis are for grains of all orientations side by side. In so low a symmetry the axes are the conductivity's principal ones, which are found anew at each doping and temperature.", "While one sign of carrier conducts, the coefficient depends on how the relaxation time changes with energy, and not on its length. The second set of values has scattering in proportion to the density of states, which in doped crystals missed measurements by more, nearly always falling short, and sometimes had the wrong sign.", "Doping only moves the Fermi level in the static crystal's bands, which is crude at 10²¹ per cm³. Phonon drag and polarons are left out, and whether the crystal can be so doped or so heated isn't calculated.", "The remaining notes are on the crystal's structure and ground state.", "The gap in r²SCAN is typically 20 to 30% too narrow, by our tests."], "caution": "Some of these results are doubtful; see the notes after them.", "values": {"net_doping_per_cm3": [1e+18, 1e+19, 1e+20, 1e+21], "seebeck_coefficient_microvolt_per_K": {"300 K": [671, 473, 277, 102], "600 K": [757, 559, 362, 171], "900 K": [807, 608, 410, 216]}, "seebeck_coefficient_with_scattering_by_density_of_states_microvolt_per_K": {"300 K": [609, 411, 216, 41], "600 K": [699, 500, 303, 112], "900 K": [755, 557, 359, 165]}, "seebeck_coefficient_by_axis_microvolt_per_K": {"best conducting": {"300 K": [677, 479, 284, 111], "600 K": [763, 564, 367, 175], "900 K": [810, 611, 413, 218]}, "second": {"300 K": [674, 476, 280, 100], "600 K": [748, 550, 352, 157], "900 K": [794, 595, 397, 201]}, "third": {"300 K": [653, 455, 258, 79], "600 K": [760, 562, 365, 184], "900 K": [821, 623, 425, 234]}}, "conductivity_over_relaxation_time_1e18_per_ohm_m_s": {"300 K": [0.0051, 0.051, 0.49, 3.7], "600 K": [0.0028, 0.028, 0.28, 2.3], "900 K": [0.0018, 0.018, 0.18, 1.6]}, "conductivity_over_relaxation_time_by_axis_1e18_per_ohm_m_s": {"best conducting": {"300 K": [0.0069, 0.069, 0.67, 5.3], "600 K": [0.0041, 0.041, 0.4, 3.4], "900 K": [0.0027, 0.027, 0.27, 2.4]}, "second": {"300 K": [0.0052, 0.051, 0.5, 3.9], "600 K": [0.0028, 0.028, 0.28, 2.3], "900 K": [0.0017, 0.017, 0.17, 1.5]}, "third": {"300 K": [0.0032, 0.032, 0.3, 1.9], "600 K": [0.0016, 0.016, 0.16, 1.3], "900 K": [0.0011, 0.011, 0.11, 0.99]}}, "fermi_level_below_the_valence_band_top_eV": {"300 K": [-0.14, -0.08, -0.02, 0.06], "600 K": [-0.35, -0.24, -0.12, 0.02], "900 K": [-0.59, -0.41, -0.23, -0.05]}, "conductivity_mass_in_electron_masses": {"300 K": [5.6, 5.6, 5.7, 7.7], "600 K": [9.9, 9.9, 10, 12], "900 K": [15, 15, 15, 17]}, "seebeck_mass_in_electron_masses": {"300 K": [4.0, 4.0, 3.9, 3.7], "600 K": [3.9, 3.9, 3.8, 3.7], "900 K": [3.8, 3.8, 3.8, 3.7]}, "highest_power_factor_over_relaxation_time_1e10_W_per_m_K2_s": {"300 K": 4.9, "600 K": 6.9, "900 K": 7.6}, "doping_at_that_power_factor_per_cm3": {"300 K": 4e+20, "600 K": 8e+20, "900 K": 1e+21}, "seebeck_coefficient_at_that_power_factor_microvolt_per_K": {"300 K": 172, "600 K": 189, "900 K": 216}, "gap_of_these_bands_eV": 7.02}, "structure": {"cell": {"a": 5.513, "b": 7.535, "c": 7.77, "beta": 108.78}, "sites": [["Na", "2e", 0, 0.066, 0.25], ["B", "2f", 0.5, 0.5457, 0.25], ["S", "4g", 0.3685, 0.2746, 0.0051], ["O", "4g", 0.1628, 0.1535, 0.9927], ["O", "4g", 0.3224, 0.4422, 0.1038], ["O", "4g", 0.3257, 0.3406, 0.8111], ["O", "4g", 0.3747, 0.2121, 0.4131]], "relaxed_in": "r²SCAN", "starting_structure": "a calculated one from the Materials Project"}, "ground_state": {"method": "r²SCAN", "program": "dft", "energy_above_hull_meV_per_atom": 0, "magnetic_order": "none"}, "notes_on_the_results": {"notes": ["The holes are so heavy that they may hop rather than move in bands, which the calculation assumes.", "The bands have a gap of 7.02 eV, against a gap of 7.02 eV without spin–orbit coupling.", "Within 0.3 eV of their top, the valence bands have maxima at Γ (one valley), at the zone-boundary point k = (0, 0.5, 0.5) (one valley, 0.14 eV lower), at the zone-boundary point k = (0, 0.5, 0) (one valley, 0.21 eV lower) and at the zone-boundary point k = (0, 0, 0.5) (one valley, 0.29 eV lower). Here k is in the reciprocal axes of the conventional cell. Valleys with a barrier of under 15 meV between them count as one.", "The highest power factor is sought among the dopings of 10¹⁷ to 10²¹ per cm³ that give the coefficient the carriers' own sign, and leave the Fermi level within 0.5 eV of the gap. At 900 K it is still rising at one of those limits."]}, "run_times": {"this_property": ["r²SCAN+SOC single point with band energies, 2 runs (24 atoms, 36 k-points): 33 s (bands at 61 k-points) and 34 s (bands at 48 k-points) on 16 vCPUs (AMD EPYC).", "BoltzTraP2, band interpolation and Boltzmann transport (24 atoms, 14 bands, 89 irreducible k-points): 6 s on 4 vCPUs (AMD EPYC).", "BoltzTraP2, band interpolation and search for valleys (24 atoms, 14 bands, 89 irreducible k-points): 2 s on 4 vCPUs (AMD EPYC).", "Together these used 18 vCPU-minutes."]}}